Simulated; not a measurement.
{"formula": "Nd2MoTe3O12", "space_group": "Pnma", "property": "electric field gradients and quadrupole couplings", "method": {"name": "r²SCAN+rVV10", "program": "our DFT code", "known_error": "In our tests on 74 crystals, 83 quadrupole couplings of various elements lay typically 10% from the measured ones, and within 25% four times in five, though small ones can be far off."}, "notes": ["The gradients are for atoms at rest. Vzz is the tensor's principal value of largest size. A coupling is the size of eQVzz/h, for the isotope's tabulated quadrupole moment Q (Stone, IAEA, INDC(NDS)-0833, 2021). A site's number counts its element's sites in the structure's order.", "Spin–orbit coupling is left out, which can move the gradients at and beside Te. In our tests it moved some heavy elements' by next to nothing, and Bi's in Bi₂Se₃ by over half.", "Any hyperfine field from the 4f moments of Nd is left out.", "The remaining notes are on the crystal's structure and ground state.", "Nd is calculated as trivalent, with its 4f electrons held in the core, so their moment and levels are left out. Its PAW file is pslibrary's, regenerated with an added f projector that was set by agreement with VASP.", "The gap in r²SCAN+rVV10 is usually too narrow, but the 4f levels that are left out, above all Pr's and Tb's, can really lie inside a wide gap, and make the real one narrower still.", "The ground state's values with spin–orbit coupling are our DFT code's without it, plus the changes that VASP finds in r²SCAN, since our DFT code can't add it with our PAW files that hold 4f electrons in the core."], "caution": "Some of these results are doubtful; see the notes after them.", "values": {"sites": {"Nd": {"Vzz_1e21_V_per_m2": null}, "Mo": {"Vzz_1e21_V_per_m2": -6.67, "asymmetry": 0.82, "isotope": "95Mo", "quadrupole_coupling_size_MHz": 3.55, "highest_NQR_line_MHz": 0.968}, "Te1": {"Vzz_1e21_V_per_m2": -47.7, "asymmetry": 0.17}, "Te2": {"Vzz_1e21_V_per_m2": -50.6, "asymmetry": 0.51}, "O1": {"Vzz_1e21_V_per_m2": 9.8, "asymmetry": 0.09, "Vzz_axis": "towards a neighbouring Te", "isotope": "17O", "quadrupole_coupling_size_MHz": 6.07, "highest_NQR_line_MHz": 1.82}, "O2": {"Vzz_1e21_V_per_m2": 3.08, "asymmetry": 0.94, "Vzz_axis": "towards a neighbouring Mo", "isotope": "17O", "quadrupole_coupling_size_MHz": 1.9, "highest_NQR_line_MHz": 0.509}, "O3": {"Vzz_1e21_V_per_m2": -1.29, "asymmetry": 0.79, "Vzz_axis": "at 82° to its shortest bond (to Mo)", "isotope": "17O", "quadrupole_coupling_size_MHz": 0.799, "highest_NQR_line_MHz": 0.219}, "O4": {"Vzz_1e21_V_per_m2": 11.6, "asymmetry": 0.56, "Vzz_axis": "along b", "isotope": "17O", "quadrupole_coupling_size_MHz": 7.19, "highest_NQR_line_MHz": 2.05}, "O5": {"Vzz_1e21_V_per_m2": 10.6, "asymmetry": 0.31, "Vzz_axis": "towards a neighbouring Te", "isotope": "17O", "quadrupole_coupling_size_MHz": 6.57, "highest_NQR_line_MHz": 1.93}, "O6": {"Vzz_1e21_V_per_m2": 10.8, "asymmetry": 0.11, "Vzz_axis": "towards a neighbouring Te", "isotope": "17O", "quadrupole_coupling_size_MHz": 6.67, "highest_NQR_line_MHz": 2.0}, "O7": {"Vzz_1e21_V_per_m2": 10.9, "asymmetry": 0.15, "Vzz_axis": "towards a neighbouring Te", "isotope": "17O", "quadrupole_coupling_size_MHz": 6.77, "highest_NQR_line_MHz": 2.02}, "O8": {"Vzz_1e21_V_per_m2": -2.64, "asymmetry": 0.96, "Vzz_axis": "at 89° to its shortest bond (to Mo)", "isotope": "17O", "quadrupole_coupling_size_MHz": 1.63, "highest_NQR_line_MHz": 0.434}}}, "structure": {"cell": {"a": 17.582, "b": 11.33, "c": 5.32}, "sites": [["Nd", "8d", 0.063, 0.0772, 0.2464], ["Mo", "4c", 0.1808, 0.25, 0.7355], ["Te", "4c", 0.4514, 0.25, 0.785], ["Te", "8d", 0.1733, 0.5899, 0.7292], ["O", "4c", 0.0364, 0.25, 0.493], ["O", "4c", 0.1228, 0.25, 0.0153], ["O", "4c", 0.2726, 0.25, 0.8495], ["O", "4c", 0.3544, 0.25, 0.3538], ["O", "8d", 0.0116, 0.6181, 0.1055], ["O", "8d", 0.0746, 0.5665, 0.5914], ["O", "8d", 0.1632, 0.5157, 0.0346], ["O", "8d", 0.1737, 0.1213, 0.5416]], "relaxed_in": "r²SCAN+rVV10", "starting_structure": "a measured one from the Crystallography Open Database"}, "ground_state": {"method": "r²SCAN+rVV10", "program": "our DFT code", "energy_above_hull_meV_per_atom": 0, "magnetic_order_without_4f_moments": "none"}, "notes_on_the_results": {"notes": ["In 10²¹ V/m², Vzz comes out as +9.45 (asymmetry 0.44) at Nd. That isn't given as a value, since the 4f electrons are frozen as a round shell, which leaves out their own gradient.", "By Löwdin's projections, O4's p orbital along the axis of Vzz holds 1.45 electrons, and the two across it 1.79 each on average; O6's p orbital along the axis of Vzz holds 1.48 electrons, and the two across it 1.78 each on average; O7's p orbital along the axis of Vzz holds 1.47 electrons, and the two across it 1.78 each on average. These counts move charge from anions to cations, so they compare only between sites with like neighbours, and to about 0.03 electron. In our tests such counts followed large changes of a gradient, but not always those of about 10%.", "Where the asymmetry is near 1, Vzz's sign and axis say little."]}, "run_times": {"this_property": ["Our DFT code, r²SCAN+rVV10 single point with electric field gradients (72 atoms, 48 k-points): 79 s on 16 vCPUs (Intel Xeon).", "Our DFT code, r²SCAN+rVV10 single point (72 atoms, 48 k-points): 3.3 min on 16 vCPUs (Intel Xeon).", "Together these used 74 vCPU-minutes."]}}